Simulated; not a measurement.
{"formula": "C4H6CuN8", "space_group": "P2_1/c", "property": "infrared spectrum", "method": {"name": "r²SCAN+rVV10, from the harmonic vibrations at Γ and the Born charges, with those charges from Berry phases, and with the electronic permittivity in HSE06", "program": "dft", "known_error": "In our tests of r²SCAN on 200 measured infrared and Raman lines of 41 crystals, half of the frequencies were within 1.6% and nine in ten within 7%, soft ones worst, but no intensity was compared with a measurement; none of those tests was on a magnet."}, "notes": ["In our tests HSE06's electronic permittivity was 5% below the measured one in MnO, and 7 to 25% below PBEsol+U's in four oxides.", "By symmetry, the optical modes are 27Ag + 27Bg, seen in Raman spectra alone; and 29Au + 28Bu, seen in infrared spectra alone.", "Only a few kinds of bond are examined in naming a mode's motion, so it may also stretch others.", "The lines are at their harmonic, transverse frequencies. Stability away from Γ wasn't calculated. Intensities are areas, averaged over directions and for a mole of the formula as it's written. A relative one has the largest as 100, and is null where symmetry forbids the line. Brackets give the direction of the field that is absorbed. Only the main shares of the kinetic energy are given.", "Harmonic stretches of bonds to H lie several per cent above the real ones.", "The remaining notes are on the crystal's structure and ground state.", "Without a U, the gap in r²SCAN+rVV10 of a compound with moments on an open d shell can be several times too narrow.", "r²SCAN+rVV10 can choose the wrong magnetic order, or give one to a crystal that really has none."], "caution": "The crystal's structure or ground state is in some doubt; see the notes after the results.", "structure": {"cell": {"a": 6.709, "b": 9.668, "c": 6.736, "beta": 110.38}, "sites": [["Cu", "2a", 0, 0, 0], ["C", "4e", 0.1375, 0.2133, 0.4071], ["C", "4e", 0.2612, 0.505, 0.0179], ["N", "4e", 0.1141, 0.1667, 0.9052], ["N", "4e", 0.1482, 0.0826, 0.3792], ["N", "4e", 0.2788, 0.5922, 0.5501], ["N", "4e", 0.3565, 0.5941, 0.1282], ["H", "4e", 0.2956, 0.6905, 0.6088], ["H", "4e", 0.3075, 0.5959, 0.4107], ["H", "4e", 0.3938, 0.5317, 0.6522]], "relaxed_in": "r²SCAN+rVV10", "starting_structure": "a measured one from the Crystallography Open Database"}, "values": {"infrared_active_lines": 57, "strongest_line_cm-1": 2221, "its_intensity_km_per_mol": 5334, "total_intensity_km_per_mol": 11839, "highest_polar_longitudinal_frequency_cm-1": 3483, "lines": [{"frequency_cm-1": 39, "symmetry": "Au (∥ b)", "relative_intensity": 0, "raman_active": false, "kinetic_energy": "N 52%, Cu 36%"}, {"frequency_cm-1": 54, "symmetry": "Au (∥ b)", "relative_intensity": 0, "raman_active": false, "kinetic_energy": "N 49%, Cu 36%"}, {"frequency_cm-1": 71, "symmetry": "Ag", "relative_intensity": null, "raman_active": true, "kinetic_energy": "N 70%, C 28%", "motion": "shifts C₂N₃ groups"}, {"frequency_cm-1": 84, "symmetry": "Bu (⊥ b)", "relative_intensity": 0, "raman_active": false, "kinetic_energy": "N 50%, Cu 27%, C 21%"}, {"frequency_cm-1": 86, "symmetry": "Au (∥ b)", "relative_intensity": 0, "raman_active": false, "kinetic_energy": "N 54%, C 31%", "motion": "shifts C₂N₃ groups"}, {"frequency_cm-1": 92, "symmetry": "Bg", "relative_intensity": null, "raman_active": true, "kinetic_energy": "N 71%, C 24%"}, {"frequency_cm-1": 96, "symmetry": "Ag", "relative_intensity": null, "raman_active": true, "kinetic_energy": "N 69%, C 28%", "motion": "shifts C₂N₃ groups"}, {"frequency_cm-1": 97, "symmetry": "Bu (⊥ b)", "relative_intensity": 0, "raman_active": false, "kinetic_energy": "N 55%, Cu 27%"}, {"frequency_cm-1": 108, "symmetry": "Au (∥ b)", "relative_intensity": 0, "raman_active": false, "kinetic_energy": "Cu 43%, N 36%, C 18%"}, {"frequency_cm-1": 110, "symmetry": "Bu (⊥ b)", "relative_intensity": 1, "raman_active": false, "kinetic_energy": "Cu 54%, N 31%"}, {"frequency_cm-1": 116, "symmetry": "Bg", "relative_intensity": null, "raman_active": true, "kinetic_energy": "N 75%, C 24%", "motion": "shifts C₂N₃ groups"}, {"frequency_cm-1": 125, "symmetry": "Bu (⊥ b)", "relative_intensity": 0, "raman_active": false, "kinetic_energy": "N 65%, Cu 17%, C 15%"}, {"frequency_cm-1": 126, "symmetry": "Bg", "relative_intensity": null, "raman_active": true, "kinetic_energy": "N 75%, C 24%", "motion": "shifts C₂N₃ groups"}, {"frequency_cm-1": 128, "symmetry": "Ag", "relative_intensity": null, "raman_active": true, "kinetic_energy": "N 84%", "motion": "turns C₂N₃ groups"}, {"frequency_cm-1": 133, "symmetry": "Bg", "relative_intensity": null, "raman_active": true, "kinetic_energy": "N 81%"}, {"frequency_cm-1": 135, "symmetry": "Ag", "relative_intensity": null, "raman_active": true, "kinetic_energy": "N 74%, C 23%"}, {"frequency_cm-1": 144, "symmetry": "Au (∥ b)", "relative_intensity": 1, "raman_active": false, "kinetic_energy": "N 60%, Cu 24%"}, {"frequency_cm-1": 152, "symmetry": "Ag", "relative_intensity": null, "raman_active": true, "kinetic_energy": "N 85%", "motion": "turns C₂N₃ groups"}, {"frequency_cm-1": 152, "symmetry": "Bg", "relative_intensity": null, "raman_active": true, "kinetic_energy": "N 79%, C 16%", "motion": "turns C₂N₃ groups"}, {"frequency_cm-1": 167, "symmetry": "Au (∥ b)", "relative_intensity": 0, "raman_active": false, "kinetic_energy": "N 83%", "motion": "turns C₂N₃ groups"}, {"frequency_cm-1": 168, "symmetry": "Bu (⊥ b)", "relative_intensity": 0, "raman_active": false, "kinetic_energy": "N 89%", "motion": "turns C₂N₃ groups"}, {"frequency_cm-1": 178, "symmetry": "Au (∥ b)", "relative_intensity": 0, "raman_active": false, "kinetic_energy": "N 86%", "motion": "bends C₂N₃ groups"}, {"frequency_cm-1": 181, "symmetry": "Bg", "relative_intensity": null, "raman_active": true, "kinetic_energy": "N 83%, C 15%"}, {"frequency_cm-1": 183, "symmetry": "Ag", "relative_intensity": null, "raman_active": true, "kinetic_energy": "N 82%", "motion": "bends C₂N₃ groups"}, {"frequency_cm-1": 193, "symmetry": "Bu (⊥ b)", "relative_intensity": 0, "raman_active": false, "kinetic_energy": "N 78%"}, {"frequency_cm-1": 197, "symmetry": "Bg", "relative_intensity": null, "raman_active": true, "kinetic_energy": "N 74%"}, {"frequency_cm-1": 199, "symmetry": "Ag", "relative_intensity": null, "raman_active": true, "kinetic_energy": "N 79%"}, {"frequency_cm-1": 207, "symmetry": "Ag", "relative_intensity": null, "raman_active": true, "kinetic_energy": "N 73%, C 25%"}, {"frequency_cm-1": 215, "symmetry": "Bu (⊥ b)", "relative_intensity": 0, "raman_active": false, "kinetic_energy": "N 64%, Cu 22%"}, {"frequency_cm-1": 219, "symmetry": "Au (∥ b)", "relative_intensity": 0, "raman_active": false, "kinetic_energy": "N 67%, H 16%"}, {"frequency_cm-1": 230, "symmetry": "Au (∥ b)", "relative_intensity": 0, "raman_active": false, "kinetic_energy": "N 71%, Cu 15%"}, {"frequency_cm-1": 241, "symmetry": "Bg", "relative_intensity": null, "raman_active": true, "kinetic_energy": "N 73%, C 21%"}, {"frequency_cm-1": 242, "symmetry": "Bu (⊥ b)", "relative_intensity": 0, "raman_active": false, "kinetic_energy": "N 73%"}, {"frequency_cm-1": 251, "symmetry": "Au (∥ b)", "relative_intensity": 0, "raman_active": false, "kinetic_energy": "N 63%, H 24%", "motion": "shifts NH₃ groups"}, {"frequency_cm-1": 252, "symmetry": "Bu (⊥ b)", "relative_intensity": 0, "raman_active": false, "kinetic_energy": "N 63%, H 23%", "motion": "shifts NH₃ groups"}, {"frequency_cm-1": 268, "symmetry": "Ag", "relative_intensity": null, "raman_active": true, "kinetic_energy": "N 75%, H 21%", "motion": "shifts NH₃ groups"}, {"frequency_cm-1": 269, "symmetry": "Bg", "relative_intensity": null, "raman_active": true, "kinetic_energy": "N 76%, H 18%"}, {"frequency_cm-1": 296, "symmetry": "Bg", "relative_intensity": null, "raman_active": true, "kinetic_energy": "H 94%", "motion": "turns NH₃ groups"}, {"frequency_cm-1": 304, "symmetry": "Au (∥ b)", "relative_intensity": 1, "raman_active": false, "kinetic_energy": "N 40%, Cu 39%, C 20%", "motion": "stretches Cu–N"}, {"frequency_cm-1": 309, "symmetry": "Bu (⊥ b)", "relative_intensity": 0, "raman_active": false, "kinetic_energy": "N 44%, Cu 36%, C 19%", "motion": "stretches Cu–N"}, {"frequency_cm-1": 312, "symmetry": "Ag", "relative_intensity": null, "raman_active": true, "kinetic_energy": "H 95%", "motion": "turns NH₃ groups"}, {"frequency_cm-1": 330, "symmetry": "Au (∥ b)", "relative_intensity": 0, "raman_active": false, "kinetic_energy": "H 95%", "motion": "turns NH₃ groups"}, {"frequency_cm-1": 337, "symmetry": "Bu (⊥ b)", "relative_intensity": 0, "raman_active": false, "kinetic_energy": "H 97%", "motion": "turns NH₃ groups"}, {"frequency_cm-1": 408, "symmetry": "Ag", "relative_intensity": null, "raman_active": true, "kinetic_energy": "N 82%, H 15%", "motion": "shifts NH₃ groups"}, {"frequency_cm-1": 410, "symmetry": "Bg", "relative_intensity": null, "raman_active": true, "kinetic_energy": "N 80%, H 15%", "motion": "shifts NH₃ groups"}, {"frequency_cm-1": 468, "symmetry": "Au (∥ b)", "relative_intensity": 0, "raman_active": false, "kinetic_energy": "N 58%, Cu 29%", "motion": "shifts NH₃ groups"}, {"frequency_cm-1": 470, "symmetry": "Bu (⊥ b)", "relative_intensity": 0, "raman_active": false, "kinetic_energy": "N 58%, Cu 29%", "motion": "shifts NH₃ groups"}, {"frequency_cm-1": 506, "symmetry": "Au (∥ b)", "relative_intensity": 0, "raman_active": false, "kinetic_energy": "C 62%, N 37%", "motion": "bends C₂N₃ groups"}, {"frequency_cm-1": 506, "symmetry": "Bu (⊥ b)", "relative_intensity": 2, "raman_active": false, "kinetic_energy": "C 61%, N 39%", "motion": "bends C₂N₃ groups"}, {"frequency_cm-1": 512, "symmetry": "Bg", "relative_intensity": null, "raman_active": true, "kinetic_energy": "C 68%, N 31%", "motion": "bends C₂N₃ groups"}, {"frequency_cm-1": 512, "symmetry": "Ag", "relative_intensity": null, "raman_active": true, "kinetic_energy": "C 69%, N 30%", "motion": "bends C₂N₃ groups"}, {"frequency_cm-1": 520, "symmetry": "Ag", "relative_intensity": null, "raman_active": true, "kinetic_energy": "C 73%, N 27%", "motion": "bends C₂N₃ groups"}, {"frequency_cm-1": 522, "symmetry": "Bu (⊥ b)", "relative_intensity": 0, "raman_active": false, "kinetic_energy": "C 78%, N 21%", "motion": "bends C₂N₃ groups"}, {"frequency_cm-1": 524, "symmetry": "Au (∥ b)", "relative_intensity": 0, "raman_active": false, "kinetic_energy": "C 79%, N 21%", "motion": "bends C₂N₃ groups"}, {"frequency_cm-1": 532, "symmetry": "Bg", "relative_intensity": null, "raman_active": true, "kinetic_energy": "C 72%, N 28%", "motion": "bends C₂N₃ groups"}, {"frequency_cm-1": 541, "symmetry": "Bu (⊥ b)", "relative_intensity": 0, "raman_active": false, "kinetic_energy": "C 79%, N 21%", "motion": "bends C₂N₃ groups"}, {"frequency_cm-1": 544, "symmetry": "Au (∥ b)", "relative_intensity": 0, "raman_active": false, "kinetic_energy": "C 78%, N 21%", "motion": "bends C₂N₃ groups"}, {"frequency_cm-1": 548, "symmetry": "Ag", "relative_intensity": null, "raman_active": true, "kinetic_energy": "C 79%, N 21%", "motion": "bends C₂N₃ groups"}, {"frequency_cm-1": 549, "symmetry": "Bg", "relative_intensity": null, "raman_active": true, "kinetic_energy": "C 80%, N 20%", "motion": "bends C₂N₃ groups"}, {"frequency_cm-1": 650, "symmetry": "Ag", "relative_intensity": null, "raman_active": true, "kinetic_energy": "C 67%, N 31%", "motion": "bends C₂N₃ groups"}, {"frequency_cm-1": 652, "symmetry": "Bu (⊥ b)", "relative_intensity": 1, "raman_active": false, "kinetic_energy": "C 67%, N 32%", "motion": "bends C₂N₃ groups"}, {"frequency_cm-1": 654, "symmetry": "Bg", "relative_intensity": null, "raman_active": true, "kinetic_energy": "C 66%, N 32%", "motion": "bends C₂N₃ groups"}, {"frequency_cm-1": 656, "symmetry": "Au (∥ b)", "relative_intensity": 0, "raman_active": false, "kinetic_energy": "C 67%, N 32%", "motion": "bends C₂N₃ groups"}, {"frequency_cm-1": 697, "symmetry": "Ag", "relative_intensity": null, "raman_active": true, "kinetic_energy": "H 87%", "motion": "turns NH₃ groups"}, {"frequency_cm-1": 700, "symmetry": "Bg", "relative_intensity": null, "raman_active": true, "kinetic_energy": "H 89%", "motion": "turns NH₃ groups"}, {"frequency_cm-1": 715, "symmetry": "Bg", "relative_intensity": null, "raman_active": true, "kinetic_energy": "H 85%", "motion": "turns NH₃ groups"}, {"frequency_cm-1": 719, "symmetry": "Ag", "relative_intensity": null, "raman_active": true, "kinetic_energy": "H 87%", "motion": "turns NH₃ groups"}, {"frequency_cm-1": 727, "symmetry": "Bu (⊥ b)", "relative_intensity": 3, "raman_active": false, "kinetic_energy": "H 84%", "motion": "turns NH₃ groups"}, {"frequency_cm-1": 737, "symmetry": "Au (∥ b)", "relative_intensity": 0, "raman_active": false, "kinetic_energy": "H 86%", "motion": "turns NH₃ groups"}, {"frequency_cm-1": 743, "symmetry": "Au (∥ b)", "relative_intensity": 2, "raman_active": false, "kinetic_energy": "H 85%", "motion": "turns NH₃ groups"}, {"frequency_cm-1": 754, "symmetry": "Bu (⊥ b)", "relative_intensity": 0, "raman_active": false, "kinetic_energy": "H 86%", "motion": "turns NH₃ groups"}, {"frequency_cm-1": 943, "symmetry": "Bg", "relative_intensity": null, "raman_active": true, "kinetic_energy": "N 82%, C 18%", "motion": "stretches C–N symmetrically"}, {"frequency_cm-1": 945, "symmetry": "Bu (⊥ b)", "relative_intensity": 1, "raman_active": false, "kinetic_energy": "N 81%, C 18%", "motion": "stretches C–N symmetrically"}, {"frequency_cm-1": 947, "symmetry": "Au (∥ b)", "relative_intensity": 0, "raman_active": false, "kinetic_energy": "N 81%, C 18%", "motion": "stretches C–N symmetrically"}, {"frequency_cm-1": 947, "symmetry": "Ag", "relative_intensity": null, "raman_active": true, "kinetic_energy": "N 82%, C 18%", "motion": "stretches C–N symmetrically"}, {"frequency_cm-1": 1274, "symmetry": "Au (∥ b)", "relative_intensity": 1, "raman_active": false, "kinetic_energy": "H 85%, N 15%", "motion": "bends NH₃ groups"}, {"frequency_cm-1": 1278, "symmetry": "Bg", "relative_intensity": null, "raman_active": true, "kinetic_energy": "H 86%", "motion": "bends NH₃ groups"}, {"frequency_cm-1": 1280, "symmetry": "Bu (⊥ b)", "relative_intensity": 3, "raman_active": false, "kinetic_energy": "H 85%, N 15%", "motion": "bends NH₃ groups"}, {"frequency_cm-1": 1280, "symmetry": "Ag", "relative_intensity": null, "raman_active": true, "kinetic_energy": "H 86%", "motion": "bends NH₃ groups"}, {"frequency_cm-1": 1433, "symmetry": "Au (∥ b)", "relative_intensity": 7, "raman_active": false, "kinetic_energy": "N 99%", "motion": "stretches C–N antisymmetrically"}, {"frequency_cm-1": 1435, "symmetry": "Bu (⊥ b)", "relative_intensity": 0, "raman_active": false, "kinetic_energy": "N 99%", "motion": "stretches C–N antisymmetrically"}, {"frequency_cm-1": 1435, "symmetry": "Ag", "relative_intensity": null, "raman_active": true, "kinetic_energy": "N 99%", "motion": "stretches C–N antisymmetrically"}, {"frequency_cm-1": 1436, "symmetry": "Bg", "relative_intensity": null, "raman_active": true, "kinetic_energy": "N 99%", "motion": "stretches C–N antisymmetrically"}, {"frequency_cm-1": 1639, "symmetry": "Au (∥ b)", "relative_intensity": 0, "raman_active": false, "kinetic_energy": "H 95%", "motion": "bends NH₃ groups"}, {"frequency_cm-1": 1640, "symmetry": "Bu (⊥ b)", "relative_intensity": 0, "raman_active": false, "kinetic_energy": "H 95%", "motion": "bends NH₃ groups"}, {"frequency_cm-1": 1644, "symmetry": "Ag", "relative_intensity": null, "raman_active": true, "kinetic_energy": "H 95%", "motion": "bends NH₃ groups"}, {"frequency_cm-1": 1648, "symmetry": "Bu (⊥ b)", "relative_intensity": 0, "raman_active": false, "kinetic_energy": "H 95%", "motion": "bends NH₃ groups"}, {"frequency_cm-1": 1662, "symmetry": "Bg", "relative_intensity": null, "raman_active": true, "kinetic_energy": "H 95%", "motion": "bends NH₃ groups"}, {"frequency_cm-1": 1667, "symmetry": "Au (∥ b)", "relative_intensity": 3, "raman_active": false, "kinetic_energy": "H 95%", "motion": "bends NH₃ groups"}, {"frequency_cm-1": 1676, "symmetry": "Ag", "relative_intensity": null, "raman_active": true, "kinetic_energy": "H 95%", "motion": "bends NH₃ groups"}, {"frequency_cm-1": 1686, "symmetry": "Bg", "relative_intensity": null, "raman_active": true, "kinetic_energy": "H 95%", "motion": "bends NH₃ groups"}, {"frequency_cm-1": 2221, "symmetry": "Au (∥ b)", "relative_intensity": 100, "raman_active": false, "kinetic_energy": "C 65%, N 35%", "motion": "stretches C–N"}, {"frequency_cm-1": 2224, "symmetry": "Ag", "relative_intensity": null, "raman_active": true, "kinetic_energy": "C 65%, N 35%", "motion": "stretches C–N"}, {"frequency_cm-1": 2232, "symmetry": "Bg", "relative_intensity": null, "raman_active": true, "kinetic_energy": "C 66%, N 34%", "motion": "stretches C–N"}, {"frequency_cm-1": 2242, "symmetry": "Bu (⊥ b)", "relative_intensity": 17, "raman_active": false, "kinetic_energy": "C 65%, N 35%", "motion": "stretches C–N"}, {"frequency_cm-1": 2271, "symmetry": "Ag", "relative_intensity": null, "raman_active": true, "kinetic_energy": "C 67%, N 33%", "motion": "stretches C–N"}, {"frequency_cm-1": 2273, "symmetry": "Bu (⊥ b)", "relative_intensity": 5, "raman_active": false, "kinetic_energy": "C 67%, N 33%", "motion": "stretches C–N"}, {"frequency_cm-1": 2278, "symmetry": "Au (∥ b)", "relative_intensity": 11, "raman_active": false, "kinetic_energy": "C 67%, N 33%", "motion": "stretches C–N"}, {"frequency_cm-1": 2304, "symmetry": "Bg", "relative_intensity": null, "raman_active": true, "kinetic_energy": "C 66%, N 34%", "motion": "stretches C–N"}, {"frequency_cm-1": 3334, "symmetry": "Au (∥ b)", "relative_intensity": 0, "raman_active": false, "kinetic_energy": "H 97%", "motion": "stretches N–H symmetrically"}, {"frequency_cm-1": 3337, "symmetry": "Bu (⊥ b)", "relative_intensity": 11, "raman_active": false, "kinetic_energy": "H 97%", "motion": "stretches N–H symmetrically"}, {"frequency_cm-1": 3346, "symmetry": "Bg", "relative_intensity": null, "raman_active": true, "kinetic_energy": "H 97%", "motion": "stretches N–H symmetrically"}, {"frequency_cm-1": 3348, "symmetry": "Ag", "relative_intensity": null, "raman_active": true, "kinetic_energy": "H 97%", "motion": "stretches N–H symmetrically"}, {"frequency_cm-1": 3425, "symmetry": "Ag", "relative_intensity": null, "raman_active": true, "kinetic_energy": "H 92%", "motion": "stretches N–H antisymmetrically"}, {"frequency_cm-1": 3429, "symmetry": "Bu (⊥ b)", "relative_intensity": 15, "raman_active": false, "kinetic_energy": "H 92%", "motion": "stretches N–H antisymmetrically"}, {"frequency_cm-1": 3430, "symmetry": "Bg", "relative_intensity": null, "raman_active": true, "kinetic_energy": "H 92%", "motion": "stretches N–H antisymmetrically"}, {"frequency_cm-1": 3443, "symmetry": "Au (∥ b)", "relative_intensity": 7, "raman_active": false, "kinetic_energy": "H 92%", "motion": "stretches N–H antisymmetrically"}, {"frequency_cm-1": 3466, "symmetry": "Ag", "relative_intensity": null, "raman_active": true, "kinetic_energy": "H 92%", "motion": "stretches N–H antisymmetrically"}, {"frequency_cm-1": 3466, "symmetry": "Au (∥ b)", "relative_intensity": 10, "raman_active": false, "kinetic_energy": "H 92%", "motion": "stretches N–H antisymmetrically"}, {"frequency_cm-1": 3475, "symmetry": "Bu (⊥ b)", "relative_intensity": 9, "raman_active": false, "kinetic_energy": "H 92%", "motion": "stretches N–H antisymmetrically"}, {"frequency_cm-1": 3477, "symmetry": "Bg", "relative_intensity": null, "raman_active": true, "kinetic_energy": "H 92%", "motion": "stretches N–H antisymmetrically"}]}, "ground_state": {"method": "r²SCAN+rVV10", "program": "dft", "energy_above_hull_meV_per_atom": 222, "magnetic_order": "ferromagnetic", "kind_of_order_is_decided_in_this_method": false}, "notes_on_the_results": {"notes": ["The Born charges, as means over directions and each element's atoms, are 1.78 for Cu, 1.38 for C, −1.18 for N and 0.36 for H. A line's dipole needn't follow from the mean Born charges, since their principal values run from 1.49 to 2.25 for Cu, from 0.14 to 3.96 for C, from −3.65 to −0.33 for N and from 0.13 to 0.76 for H.", "The remaining notes are on the crystal's structure and ground state.", "Its volume ends 10% smaller and its cell's c ends 7% shorter than in the measured structure from which it began. The calculation leaves out thermal and zero-point expansion.", "The magnetic order is undecided, since the lowest states are too close to rank with confidence.", "The gap depends on the order: in r²SCAN+rVV10 and on the same k-points, another state, with opposed spins and no net moment, has a gap that is 0.08 eV wider."]}, "run_times": {"this_property": ["r²SCAN+rVV10 finite-difference Γ-point phonons with their ground state (38 atoms, 48 k-points, spin-polarised): 20 min on 16 vCPUs (Intel Xeon).", "r²SCAN+rVV10 single point with Berry-phase polarisation, 58 runs (38 atoms, 75 k-points, spin-polarised): 17 s to 2.0 min each on 16 vCPUs, summing to 44 min.", "HSE06 single point (38 atoms, 12 k-points, spin-polarised): 69 s on 16 vCPUs (Intel Xeon).", "HSE06 DFPT permittivity and Born charges with their ground state (38 atoms, 12 k-points, further k-points of its own for the field's response, spin-polarised): 9.7 min on 32 vCPUs (Intel Xeon).", "Together these used 23 vCPU-hours."]}}